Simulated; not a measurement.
{"formula": "LaPoI", "space_group": "Pmmn", "property": "orbital make-up of the electronic states", "method": {"name": "r²SCAN+rVV10, with Löwdin's projections of the states", "program": "our DFT code", "known_error": "In our tests on 61 crystals, our DFT code and VASP agreed within 0.05 eV on a centre and 1 point on a share nine times in ten, but another choice of orbitals often changes a share by 10 to 60% of itself, and typically moves a centre by 0.1 eV, or by 0.3 for an early metal's d and 0.7 for a metal's p."}, "notes": ["Our DFT code projects the states on free atoms' orbitals, made orthogonal by Löwdin's method, and our own script averages over energy, so counts and shares are approximate.", "A shell's centre is the mean energy of the middle 80% of its filled states, over all its element's atoms, and its marks are the means around their 10% and 90% points. Its count includes its share of the bonds, so a formally empty shell has one too.", "Energies are from the valence-band top, and states are counted down to −12 eV, or −17 for La 5d, Po 6p and I 5p. A shell may have gaps between its marks, so its centre is a mean and needn't be a level. Weight in a distant band can pull a mark far out, and the centre too.", "The shares of the highest filled and the lowest empty state are means over any states that are degenerate with them. Those within 0.3 eV can differ, since a flatter band nearby can outweigh that state.", "The rest of the states lies in shells that aren't named, such as most elements' outer s, or in no orbital, as between the atoms. Most metals' empty p shells aren't projected on, so their neighbours' counts and shares take in part of that weight.", "The d shell of La is wide enough to take in part of the neighbours' states, so its weight in the filled states can be too high.", "The f shell of La is empty in the free atom, so its count is mixed in from other states, and its weight in the filled states depends much on the projection.", "r²SCAN puts the empty f levels of La too low, so their share of the lowest empty states can be too high.", "These states are calculated without spin–orbit coupling, which would split I 5p and Po 6p.", "The remaining notes are on the crystal's structure and ground state.", "Nearly all the compounds of Po from which the hull is built are copies of like elements' compounds, so a missing competing phase is likelier than usual.", "Without spin–orbit coupling, the gap in r²SCAN+rVV10 of a compound of Pb, Bi or Po can be far wider than the real one, as it is in PbTe and Bi₂Te₃.", "With spin–orbit coupling a gap in r²SCAN+rVV10 is usually too narrow, so it needn't be nearer the real one than the gap without."], "structure": {"origin_choice": 2, "cell": {"a": 4.663, "b": 6.5, "c": 8.785}, "sites": [["La", "2a", 0.25, 0.25, 0.1496], ["Po", "2b", 0.25, 0.75, 0.118], ["I", "2b", 0.25, 0.75, 0.6034]], "relaxed_in": "r²SCAN+rVV10", "starting_structure": "a guess, made by putting other elements into another crystal's structure, with its cell estimated from like compounds, by learned potentials and a fit to DFT's volumes"}, "values": {"filled_shells": {"La 5d": {"electrons_per_atom": 1.8, "centre_eV": null, "lower_mark_eV": null, "upper_mark_eV": -0.7}, "La 4f": {"electrons_per_atom": 0.2, "centre_eV": -0.86, "lower_mark_eV": -2.3, "upper_mark_eV": -0.2}, "Po 6p": {"electrons_per_atom": 4.5, "centre_eV": -1.17, "lower_mark_eV": -2.4, "upper_mark_eV": -0.4}, "I 5p": {"electrons_per_atom": 5.3, "centre_eV": -2.07, "lower_mark_eV": -2.8, "upper_mark_eV": -1.0}}, "shares_within_0.3_eV_of_the_valence_band_top_percent": {"Po 6p": 71, "I 5p": 13, "La 4f": 8, "La 5d": 7, "the rest": 2}, "shares_within_0.3_eV_of_the_conduction_band_bottom_percent": {"La 5d": 68, "La 4f": 19, "Po 6p": 5, "I 5p": 3, "the rest": 5}, "shares_of_the_highest_filled_state_percent": {"Po 6p": 73, "La 4f": 10, "I 5p": 8, "La 5d": 8, "the rest": 1}, "shares_of_the_lowest_empty_state_percent": {"La 5d": 73, "La 4f": 11, "Po 6p": 8, "I 5p": 3, "the rest": 4}}, "ground_state": {"method": "r²SCAN+rVV10", "program": "our DFT code", "energy_above_hull_meV_per_atom": 72, "magnetic_order": "none"}, "notes_on_the_results": {"notes": ["Part of La 5d lies far down, among the s bands, which pull its lower mark down to −8.7 eV, and can pull its centre too, which comes out at −2.11 eV, so neither is given as a value."]}, "run_times": {"this_property": ["Our DFT code, r²SCAN+rVV10 single point with density of states (6 atoms, 72 k-points, 756-point k-mesh for the density of states): 27 s on 16 vCPUs (Intel Xeon)."]}}